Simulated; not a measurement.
{"formula": "NaBaP", "space_group": "P-62m", "property": "dielectric response", "method": {"name": "r²SCAN perturbation theory for the field, and r²SCAN+rVV10 finite displacements for the vibrations, at 0 K", "program": "dft", "known_error": "In our tests against measurements, in r²SCAN, electronic permittivities of main-group and closed-shell compounds were typically 4% too high (65 crystals), and static ones under 20 were 4% off (85, mostly measured at room temperature)."}, "notes": ["In our tests on crystals that have gaps under 1.5 eV and no Pb or Bi, the electronic permittivity was up to 40% off.", "The indices and the reflectance, at normal incidence, hold well below the gap and above the vibrations, and the polarisability is by Clausius and Mossotti's relation. A single permittivity is a mean over directions, and the single index and the reflectance follow from the mean electronic permittivity. The principal indices are listed lowest first, and the birefringence is their spread.", "Tensors have x along a and y in the plane of a and b, and a Born tensor is that of the atom at its site's listed position, with a row for each direction of the field. An element's sites are numbered in the structure's order.", "The listed frequencies are harmonic, at Γ and transverse, with each degenerate set given once. Stability away from Γ wasn't calculated.", "The static permittivity is for a cell that keeps its shape, so it leaves out any part from a piezoelectric strain.", "The remaining notes are on the crystal's structure and ground state.", "The gap in r²SCAN+rVV10 is typically 20 to 30% too narrow, by our tests."], "caution": "Some of these results are doubtful; see the notes after them.", "structure": {"cell": {"a": 7.902, "c": 4.67}, "sites": [["Na", "3f", 0.2417, 0, 0], ["Ba", "3g", 0.5859, 0, 0.5], ["P", "1b", 0, 0, 0.5], ["P", "2c", "1/3", "2/3", 0]], "relaxed_in": "r²SCAN+rVV10", "starting_structure": "a measured one from the Crystallography Open Database"}, "values": {"static_permittivity": 17.5, "electronic_permittivity": 7.31, "ionic_permittivity": 10.2, "refractive_index": 2.7, "principal_refractive_indices": [2.696, 2.696, 2.719], "birefringence": 0.023, "reflectance_below_the_gap": 0.212, "electronic_polarisability_Å3_per_formula_unit": 13.6, "static_permittivity_tensor": [[16.9, 0, 0], [0, 16.9, 0], [0, 0, 18.8]], "electronic_permittivity_tensor": [[7.27, 0, 0], [0, 7.27, 0], [0, 0, 7.39]], "born_charges_e": [{"site": "Na", "mean": 1.01, "tensor": [[1.1, 0, 0], [0, 0.98, 0], [0, 0, 0.94]]}, {"site": "Ba", "mean": 2.38, "tensor": [[2.02, 0, 0], [0, 2.54, 0], [0, 0, 2.58]]}, {"site": "P1", "mean": -3.14, "tensor": [[-3.48, 0, 0], [0, -3.48, 0], [0, 0, -2.47]]}, {"site": "P2", "mean": -3.51, "tensor": [[-3.23, 0.14, 0], [-0.14, -3.23, 0], [0, 0, -4.05]]}], "infrared_active_frequencies_cm-1": [84, 130, 138, 155, 167, 170, 188, 201, 215], "permittivity_that_each_adds": [0.05, 1.21, 0.33, 2.94, 2.82, 1.48, 0.83, 0.53, 0.0], "other_optical_frequencies_cm-1": [70, 74, 99, 156, 162, 175, 198], "highest_polar_longitudinal_frequency_cm-1": 262}, "ground_state": {"method": "r²SCAN+rVV10", "program": "dft", "energy_above_hull_meV_per_atom": 0, "magnetic_order": "none"}, "notes_on_the_results": {"notes": ["The least direct gap is only 1.21 eV in r²SCAN+rVV10, whose gaps are usually too narrow, so the electronic permittivity and the figures that grow with it may be too large. In our tests r²SCAN's ε∞ was 7% above measurement in GaAs, but 29% in Cu₂O, whose band edge has d states.", "Of the 10.2 that the ions add to the mean permittivity, 2.94 comes from the vibration at 155 cm⁻¹ (kinetic energy 91% P), 2.82 from that at 167 cm⁻¹ (54% Na and 41% P) and 1.48 from that at 170 cm⁻¹ (65% Na and 33% P). The lowest vibration that adds 0.1 or more is at 130 cm⁻¹ (42% Na, 35% Ba and 23% P), and adds 1.21. The polar vibrations' mean frequency, weighted by what each adds and taken over inverse squares, is 159 cm⁻¹.", "The lowest optical vibration's kinetic energy is 100% Ba, and the highest one's 99% P."]}, "run_times": {"this_property": ["r²SCAN+rVV10 finite-difference Γ-point phonons with their ground state (9 atoms, 112 k-points): 43 s on 16 vCPUs (AMD EPYC).", "r²SCAN DFPT permittivity and Born charges with their ground state (9 atoms, 112 k-points, further k-points of its own for the field's response): 29 s on 16 vCPUs (AMD EPYC).", "Together these used 19 vCPU-minutes."]}}